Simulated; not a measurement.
{"formula": "Sr2In3Ge", "space_group": "Cm", "property": "optical response and colour of a metal", "method": {"name": "r²SCAN", "program": "dft", "known_error": "In our tests on 21 metals, its reflectance near 633 nm missed the measured one by 4 percentage points in the median, but by 19 to 28 in copper, TiN and AuAl₂, and in an earlier test by 38 in VN."}, "notes": ["The spectrum is that of independent particles, without local fields or spin–orbit coupling. The free electrons' damping isn't calculated, but taken as 0.1 eV. The transitions between bands are smeared by 0.1 eV, and their lifetimes, which would smooth peaks and dips, are left out.", "A reflectance is a flat surface's at normal incidence, and the colour is that of its mirror reflection in daylight. They and ε are means over polarisations. The film is free-standing and has that mean ε, and the sunlight is AM1.5G. The sphere is far smaller than the wavelength, and a value for a range is a mean over photon energy. The dip is the lowest clear local minimum from 390 to 750 nm, and its place is only rough.", "The lowest plasmon is taken as the first energy at which ε₁ rises through zero with an ε₂ under 2, or under 5 if that zero is sharp. The strongest peak of energy loss can lie far higher. Over 8 eV ε₁ often grazes zero, so the plasmon can be many eV wide, and another zero could have counted. Its energy hasn't been tested against measurement."], "values": {"unscreened_plasma_energy_of_free_electrons_eV": 3.05, "least_unscreened_plasma_energy_over_polarisations_eV": 2.29, "polarisation_of_plasmon_and_onset": "in the direction in which the crystal conducts best", "lowest_plasmon_eV": 11.48, "interband_onset_eV": null, "reflectance_percent": {"450 nm": 57, "550 nm": 58, "633 nm": 54, "650 nm": 52}, "permittivity_at_633_nm": {"ε1": 8.0, "ε2": 25}, "dip_in_reflectance": {"wavelength_nm": 690, "reflectance_percent": 51}, "interband_ε2": {"0.5 eV": 32, "0.75 eV": 29, "1 eV": 24, "1.25 eV": 26, "1.5 eV": 27, "2 eV": 26, "3 eV": 16, "5 eV": 4.4}, "colour_CIELAB": {"L*": 81, "a*": -3, "b*": 0, "C*": 3}, "sunlight_absorbed_by_an_opaque_piece_percent": 44, "daylight_through_a_10_nm_film_percent": 17, "width_of_hyperbolic_range_eV": 0.0, "absorption_of_a_small_sphere_in_water_um2_per_um3": {"400 to 700 nm": 12, "700 to 1350 nm": 4.7}, "mean_interband_ε2_from_800_to_2500_nm": 27}, "structure": {"cell": {"a": 11.82, "b": 4.748, "c": 7.8, "beta": 128.42}, "sites": [["Sr", "2a", 0, 0, 0], ["Sr", "2a", 0.1263, 0, 0.6335], ["In", "2a", 0.3965, 0, 0.2245], ["In", "2a", 0.4024, 0, 0.6123], ["In", "2a", 0.7255, 0, 0.3856], ["Ge", "2a", 0.7166, 0, 0.0067]], "relaxed_in": "r²SCAN", "starting_structure": "a calculated one from the Alexandria database"}, "ground_state": {"method": "r²SCAN", "program": "dft", "energy_above_hull_meV_per_atom": 76, "magnetic_order": "none"}, "notes_on_the_results": {"notes": ["The free electrons' plasma energy is 3.05 eV (3.6 perpendicular to the bc plane, 3.1 along b and 2.3 along c). The plasmon is given for light polarised in the direction in which the crystal conducts best. That polarisation's ε₁ first rises through zero at 0.60 eV, but with an ε₂ of 43 that is too damped to count as a plasmon. The lowest zero that is sharp, or has little loss, is the plasmon at 11.48 eV.", "Up to 8 eV, the mean ε₂ of the transitions between bands has local peaks of 29 at 1.4 eV and 27 at 2.1 eV. For light polarised in the direction in which the crystal conducts best, the ε₂ of the transitions between bands is already over 1 at 0.3 eV, the lowest energy that is looked at, so no onset is given. A clear window, in which it stays under 1 just above the plasmon, is looked for only where the plasmon lies under 5 eV.", "At 633 nm, by axis, ε is −0.98 + 26i nearly perpendicular to the bc plane, 11 + 26i along b and 14 + 22i at 3° from c. Depending on the polarisation, the reflectance runs from 50 to 58%, a contrast of 8 points.", "The absorption of a small sphere of it in water has no strong, clear peak between 0.5 and 5 eV, but rises to 123 μm² per μm³ by 5 eV. The sphere's plasmon needs ε₁ near −3.5 and a small ε₂.", "From 1.48 eV to 2.36 eV, ε₁ is negative for one polarisation and positive for another, and that is the widest of several such stretches. But to count as hyperbolic it has to be larger in size than ε₂ in both, and no such range is 0.05 eV wide. Within that stretch it comes nearest at 1.68 eV, where ε is −5.4 + 28i nearly perpendicular to the bc plane and 10 + 18i along b."]}, "run_times": {"this_property": ["r²SCAN single point with independent-particle optics (6 atoms, 360 k-points, 94 bands, k·p interpolation between the k-points): 2.8 min on 4 vCPUs (AMD EPYC)."]}}